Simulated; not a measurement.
{"formula": "Zr2RhIrGe2", "space_group": "Pmc2_1", "property": "relaxed structure and formation energy", "method": {"name": "r²SCAN", "program": "dft", "known_error": "On alloys and other crystals with few anions or none in our tests, it missed measured formation enthalpies by 0.05 eV per atom and volumes by 1.5% on average. Its competing phases and elements may have used any of our builds. Put on one zero, their energies agreed within 0.13 meV per atom in nine of ten, but about one magnetic run in fifty ended in another state."}, "notes": ["A learned potential took the relaxation's first steps, and DFT finished it. No distortion of lower symmetry was looked for, except any that an order of spins or orbitals brings, so the crystal may be unstable against one.", "The values with spin–orbit coupling rest on a further run, with no atom moved. All the others leave it out.", "The hull is built from a list of measured and predicted phases of these elements, in the same method. Most of those were relaxed by a learned potential and then loosely by DFT, which in a few left the potential's cell as it was.", "In our tests the cohesive energies of 22 transition metals missed by 0.4 eV per atom on average, and a compound carries its elements' errors in proportion.", "The states at the Fermi level are averaged over about 0.1 eV.", "A label such as Zr1 counts that element's sites, in the structure's order.", "The formation energy is relative to ω-Zr (lower in r²SCAN than its usual form), fcc Rh, fcc Ir and diamond Ge.", "Our list of phases has no other structure of this formula, so none was compared."], "values": {"formation_energy_eV_per_atom": -0.99, "energy_above_hull_meV_per_atom": 0, "cohesive_energy_eV_per_atom": 6.27, "band_gap_eV": 0.0, "states_at_fermi_level_per_eV_per_atom": 0.6, "unenhanced_sommerfeld_coefficient_mJ_per_K2_per_mol_of_atoms": 1.41, "density_g_per_cm3": 10.3, "volume_Å3_per_atom": 16.74, "magnetic_order": "none", "formation_energy_with_spin_orbit_eV_per_atom": -0.988, "band_gap_with_spin_orbit_eV": 0.0, "states_at_fermi_level_with_spin_orbit_per_eV_per_atom": 0.6, "dimensions_of_bonding": 3, "is_polar": true, "nearest_neighbours_Å": {"Rh–Ge": 2.49, "Ir–Ge": 2.5, "Zr–Ge": 2.83}, "neighbours": {"Zr1": "5 Ge (2 at 2.83, 1 at 2.84 and 2 at 2.85 Å), 4 Ir (2 at 2.94 and 2 at 3.13 Å), 2 Rh at 2.95 and 3.14 Å and 4 Zr (2 at 3.43 and 2 at 3.52 Å)", "Zr2": "5 Ge (3 at 2.83 and 2 at 2.86 Å), 4 Rh (2 at 2.95 and 2 at 3.12 Å), 2 Ir at 2.96 and 3.13 Å and 4 Zr (2 at 3.43 and 2 at 3.52 Å)", "Rh": "4 Ge (2 at 2.49, 1 at 2.53 and 1 at 2.54 Å), 6 Zr (3 at 2.95, 2 at 3.12 and 1 at 3.14 Å) and 2 Ir at 2.97 Å [distorted cuboctahedron]", "Ir": "4 Ge (2 at 2.50, 1 at 2.53 and 1 at 2.54 Å), 6 Zr (2 at 2.94, 1 at 2.96 and 3 at 3.13 Å) and 2 Rh at 2.97 Å [distorted cuboctahedron]", "Ge1": "2 Ir at 2.50 Å, 2 Rh at 2.53 and 2.54 Å and 5 Zr (2 at 2.83, 1 at 2.84 and 2 at 2.86 Å)", "Ge2": "2 Rh at 2.49 Å, 2 Ir at 2.53 and 2.54 Å and 5 Zr (3 at 2.83 and 2 at 2.85 Å)"}, "shortest_distances_of_other_pairs_Å": {"Ge–Ge": 3.88}, "lowest_mixture_of_other_formulas": [{"formula": "ZrIrGe", "space_group": "Pnma", "share_of_atoms": 0.5, "formation_energy_eV_per_atom": -0.968, "structure_is_from": "the Materials Project"}, {"formula": "ZrRhGe", "space_group": "Pnma", "share_of_atoms": 0.5, "formation_energy_eV_per_atom": -1.005, "structure_is_from": "the Materials Project"}], "energy_above_that_mixture_meV_per_atom": -3}, "structure": {"cell": {"a": 4.022, "b": 7.549, "c": 6.617}, "sites": [["Zr", "2a", 0, 0.0594, 0], ["Zr", "2b", 0.5, 0.4396, 0.0406], ["Rh", "2a", 0, 0.3159, 0.373], ["Ir", "2b", 0.5, 0.1841, 0.6676], ["Ge", "2a", 0, 0.3663, 0.7526], ["Ge", "2b", 0.5, 0.1351, 0.2891]], "relaxed_in": "r²SCAN", "before_relaxation": {"source": "a guess, made by putting other elements into another crystal's structure, and relaxing or resizing it with learned potentials", "space_group": "Pmc2_1", "cell": {"a": 4.032, "b": 7.562, "c": 6.597}, "sites": [["Zr", "2a", 0, 0.056, 0], ["Zr", "2b", 0.5, 0.4419, 0.0372], ["Rh", "2a", 0, 0.3193, 0.3717], ["Ir", "2b", 0.5, 0.1832, 0.6642], ["Ge", "2a", 0, 0.3634, 0.7521], ["Ge", "2b", 0.5, 0.1373, 0.2854]]}}, "notes_on_the_results": {"notes": ["The relaxed crystal is itself among the listed phases, one built by analogy with a form of Ce₂RhIrGe₂.", "No lower state came from starting with parallel or opposed spins."]}, "run_times": {"relaxation_and_ground_state": ["The learned potential PET-MAD, first guess at the structure, which DFT may not use (12 atoms): 11 s on 4 vCPUs (Intel Xeon).", "r²SCAN single point, 7 runs (12 atoms): from 20 s (168 k-points, light settings) to 48 s (168 k-points, spin-polarised, light settings) on 4 vCPUs (AMD EPYC), summing to 3.6 min.", "r²SCAN single point, 6 runs: from 13 s (12 atoms, 168 k-points, spin-polarised, light settings) to 32 s (24 atoms, 96 k-points, spin-polarised, light settings) on 16 vCPUs (AMD EPYC), summing to 2.4 min.", "r²SCAN relaxation (12 atoms, 200 k-points, 6 steps): 20 s on 16 vCPUs (AMD EPYC).", "r²SCAN single point with band energies (12 atoms, 224 k-points, bands at 210 k-points): 23 s on 16 vCPUs (AMD EPYC).", "r²SCAN single point with density of states (12 atoms, 108 k-points, 864-point k-mesh for the density of states): 19 s on 16 vCPUs (AMD EPYC).", "r²SCAN+SOC single point with density of states (12 atoms, 108 k-points, 864-point k-mesh for the density of states): 68 s on 16 vCPUs (AMD EPYC).", "Together these used 88 vCPU-minutes."]}}